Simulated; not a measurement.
{"formula": "CuGaI2Br2", "space_group": "P1", "property": "Bader charges", "method": {"name": "r²SCAN+rVV10, with Bader's analysis of the density", "program": "our DFT code", "known_error": "In our tests on over 100 crystals, our DFT code's and VASP's mean charges of an element differed by 0.01 e in the median, and by about 0.3 e at most, in perchlorates, where our DFT code's match a calculation with all the electrons."}, "notes": ["A Bader charge is not an oxidation state: in a salt it's usually smaller, and in an alloy it also counts how the atoms share the space.", "Our own script averages the atoms' charges, and gives any maximum of the density on a bond between two like atoms of a non-metal or metalloid to those atoms.", "The values leave out spin–orbit coupling.", "The remaining notes are on the crystal's structure and ground state.", "r²SCAN binds monovalent Cu in halides too weakly against divalent Cu and the metal, by 0.3 to 0.5 eV for each Cu atom in our tests against measurement. So it makes the real CuCl, CuBr and CuI unstable, and halides with less Cu too stable.", "r²SCAN+rVV10 puts Cu's and Ag's filled d levels too high, so such a compound's gap is typically 1 to 2 eV too narrow, and can close."], "values": {"mean_charges_e": {"Cu": 0.47, "Ga": 1.19, "I": -0.33, "Br": -0.5}, "mean_basin_volumes_Å3": {"Cu": 16.2, "Ga": 14.2, "I": 43.7, "Br": 36.5}}, "structure": {"cell": {"a": 5.846, "b": 5.867, "c": 6.816, "alpha": 114.3, "beta": 113.63, "gamma": 90.45}, "sites": [["Cu", "1a", 0, 0, 0], ["Ga", "1a", 0.7553, 0.2359, 0.5004], ["I", "1a", 0.138, 0.6125, 0.7552], ["I", "1a", 0.3856, 0.3739, 0.2442], ["Br", "1a", 0.6378, 0.1209, 0.7476], ["Br", "1a", 0.8658, 0.8814, 0.2507]], "relaxed_in": "r²SCAN+rVV10", "starting_structure": "a calculated one from the Open Quantum Materials Database"}, "ground_state": {"method": "r²SCAN+rVV10", "program": "our DFT code", "energy_above_hull_meV_per_atom": 6, "magnetic_order": "none"}, "run_times": {"this_property": ["Our DFT code, r²SCAN+rVV10 single point with Bader charges (6 atoms, 240 k-points): 38 s on 16 vCPUs (Intel Xeon)."]}}